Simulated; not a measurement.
{"formula": "C5H8N12O5", "space_group": "P-1", "property": "refractive index and optical absorption", "method": {"name": "r²SCAN+rVV10 by independent particles, moved to HSE06's gap, without excitons, local fields, phonons or spin–orbit coupling", "program": "dft", "known_error": "In our tests on three crystals of molecules or rare-gas atoms the refractive index was 6 to 9% too high, partly because their relaxed cells are denser than the measured ones."}, "notes": ["Local fields, which are strong in a molecule or a molecular ion, would lower the index most along its bonds, and can halve the birefringence, though they hardly changed a carbonate's.", "The onsets rest on HSE06's gap, which is too narrow in such crystals, and leave out excitons, which lower a real edge and so take back much of that error, or reverse it. In our two tests, that gap lay 0.3 and 0.4 eV above the measured edge of absorption.", "Coordinates of k are in the reciprocal axes of the conventional cell.", "The remaining notes are on the crystal's structure and ground state.", "In a crystal of molecules, the gap in r²SCAN+rVV10 was typically 35 to 45% narrower than by G₀W₀ in our tests."], "values": {"refractive_index_at_long_wavelengths": 1.82, "electronic_permittivity": 3.33, "refractive_index_at_589_nm": 1.88, "refractive_index_at_589_nm_by_polarisation": {"at 45° from c": 1.48, "at 36° from b": 2.02, "at 27° from a": 2.09}, "birefringence_at_long_wavelengths": 0.549, "birefringence_at_589_nm": 0.616, "abbe_number": 18, "onset_of_direct_absorption_at_1_per_μm_eV": 3.97, "onset_above_band_gap_eV": 0.05, "onset_of_direct_absorption_at_10_per_μm_eV": 3.98, "direct_absorption_at_589_nm_per_μm": 0, "efficiency_of_an_ideal_solar_cell_0.5_μm_thick_by_direct_absorption_percent": 0.0}, "structure": {"cell": {"a": 6.99, "b": 7.415, "c": 12.469, "alpha": 76.47, "beta": 72.37, "gamma": 66.78}, "sites": [["C", "2i", 0.037, 0.4346, 0.3536], ["C", "2i", 0.1625, 0.6292, 0.7154], ["C", "2i", 0.2574, 0.7462, 0.7464], ["C", "2i", 0.4301, 0.4854, 0.1502], ["C", "2i", 0.4296, 0.695, 0.8], ["H", "2i", 0.054, 0.2555, 0.9795], ["H", "2i", 0.1626, 0.976, 0.3772], ["H", "2i", 0.1989, 0.7293, 0.3971], ["H", "2i", 0.2171, 0.2926, 0.0462], ["H", "2i", 0.2444, 0.0613, 0.0316], ["H", "2i", 0.314, 0.221, 0.919], ["H", "2i", 0.3611, 0.8183, 0.2927], ["H", "2i", 0.3732, 0.8039, 0.4266], ["O", "2i", 0.0783, 0.3941, 0.7003], ["O", "2i", 0.2823, 0.1437, 0.4744], ["O", "2i", 0.2811, 0.0221, 0.7543], ["O", "2i", 0.4275, 0.3478, 0.4872], ["O", "2i", 0.4417, 0.0812, 0.1612], ["N", "2i", 0.0111, 0.7171, 0.6529], ["N", "2i", 0.1742, 0.4647, 0.3967], ["N", "2i", 0.1732, 0.9388, 0.7215], ["N", "2i", 0.1981, 0.6781, 0.0602], ["N", "2i", 0.2099, 0.4384, 0.7463], ["N", "2i", 0.206, 0.2078, 0.9947], ["N", "2i", 0.2718, 0.8339, 0.3743], ["N", "2i", 0.2809, 0.7853, 0.0895], ["N", "2i", 0.2875, 0.4882, 0.0972], ["N", "2i", 0.2969, 0.3091, 0.4548], ["N", "2i", 0.4278, 0.6682, 0.1468], ["N", "2i", 0.445, 0.8672, 0.8037]], "relaxed_in": "r²SCAN+rVV10", "starting_structure": "a measured one from the Crystallography Open Database"}, "ground_state": {"method": "r²SCAN+rVV10", "program": "dft", "energy_above_hull_meV_per_atom": 467, "magnetic_order": "none"}, "notes_on_the_results": {"notes": ["Every transition is moved up by 0.88 eV, which makes the least direct gap 3.97 eV, as in HSE06. The band gap in HSE06 is 3.91 eV, and without phonons nothing is absorbed between the two.", "The transition across r²SCAN+rVV10's least direct gap, at a point near k = (0, 0.33, 0.56), is weak: its Kane energy 2|p|²/m is 0.10 eV, as a mean over polarisations. That is summed over the 2 transitions within about 0.03 eV of the lowest. The first transition at that point whose mean Kane energy is 1 eV or more lies 0.46 eV higher. But absorption is strong just above that gap, so the transition across the least direct gap doesn't describe the edge.", "Some polarisation reaches 1 per μm at 3.97 eV, and at 4.35 eV all of them do, a spread of 0.39 eV. The first polarisation lies at 12° from b and the last at 38° from c, 90° apart.", "Up to 11 eV, the mean ε₂, smoothed by 0.1 eV, has 6 peaks, of which the lowest in energy and the most prominent are 4.2 at 4.5 eV, 3.9 at 5.2 eV, 2.9 at 6.0 eV and 2.1 at 7.8 eV.", "The remaining notes are on the crystal's structure and ground state.", "Its volume ends 6% smaller than in the measured structure from which it began. The calculation leaves out thermal and zero-point expansion."]}, "run_times": {"this_property": ["HSE06 single point with band energies (60 atoms, 12 k-points, bands at 7 k-points): 41 s on 16 vCPUs (Intel Xeon).", "r²SCAN+rVV10 single point with independent-particle optics (60 atoms, 32 k-points, 258 bands, k·p interpolation between the k-points): 43 s on 16 vCPUs (Intel Xeon).", "r²SCAN+rVV10 single point with independent-particle optics (60 atoms, 32 k-points, 1 k-point for the optics, 83 empty bands): 63 s on 16 vCPUs (Intel Xeon).", "Together these used 39 vCPU-minutes."]}}